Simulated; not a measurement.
{"formula": "MgMnTaO6", "space_group": "P4_2nm", "property": "magnetic moments under pressure", "method": {"name": "r²SCAN+U (U = 1.7 eV on Mn), from cells of slightly less and more volume with the shape and atoms relaxed, at 0 K", "program": "dft", "known_error": "In our tests of r²SCAN on three strongly magnetic metals, the net moment's fall with pressure was within 12% of the measured one in two of them, but three times too small in YFe₂, and in 29 crystals whose d ln m/d ln V was 1 or more, another meta-GGA found no magnetic order in half, and typically differed by a factor of two in the rest."}, "notes": ["The values leave out spin–orbit coupling.", "The remaining notes are on the crystal's structure and ground state.", "r²SCAN+U can choose the wrong magnetic order, or give one to a crystal that really has none."], "caution": "Some of these results are doubtful; see the notes after them.", "values": {"hydrostatic_bulk_modulus_GPa": 181}, "structure": {"cell": {"a": 4.602, "c": 9.025}, "sites": [["Mg", "2a", 0, 0, 0], ["Mn", "2a", 0, 0, 0.331], ["Ta", "2a", 0, 0, 0.6588], ["O", "4c", 0.1891, 0.1891, 0.4909], ["O", "4c", 0.1993, 0.1993, 0.1795], ["O", "4c", 0.2127, 0.2127, 0.8223]], "relaxed_in": "r²SCAN+U (U = 1.7 eV on Mn)", "starting_structure": "a calculated one from the Alexandria database"}, "ground_state": {"method": "r²SCAN+U", "program": "dft", "energy_above_hull_meV_per_atom": 144, "magnetic_order": "ferromagnetic", "kind_of_order_is_decided_in_this_method": false}, "notes_on_the_results": {"notes": ["With 2% less and more volume (steps of 0.02 in ln V), and the shape and atoms relaxed, in the same magnetic order, the pressure changes by +3.80 and −3.42 GPa, which is a bulk modulus of 181 GPa. Each 1% of volume changes a by 0.39% and c by 0.22%.", "The integral of the spin density's size, which is 0.45 μB per atom, changes by −2.00% when squeezed and by +2.17% when stretched, so d ln m/d ln V is 1.04. The net moment doesn't change.", "Its elastic constants didn't settle whether the structure is mechanically stable, and these results are for it with its symmetry kept.", "The remaining notes are on the crystal's structure and ground state.", "The magnetic order is undecided, since the lowest states are too close to rank with confidence.", "The crystal comes out as a metal with its U, which suits insulators: a U favours moments, and an order of charges or orbitals that would open a gap can be missed."]}, "run_times": {"this_property": ["r²SCAN+U relaxation in a fixed cell, 7 runs (18 atoms, 486 k-points, spin-polarised): from 29 s (2 steps) to 58 s (5 steps) on 16 vCPUs (AMD EPYC), summing to 5.1 min."]}}